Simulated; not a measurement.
{"formula": "TaCuAu2", "space_group": "P4mm", "property": "optical response and colour of a metal", "method": {"name": "r²SCAN", "program": "dft", "known_error": "In our tests on 21 metals, its reflectance near 633 nm missed the measured one by 4 percentage points in the median, but by 19 to 28 in copper, TiN and AuAl₂, and in an earlier test by 38 in VN."}, "notes": ["The spectrum is that of independent particles, without local fields or spin–orbit coupling. The free electrons' damping isn't calculated, but taken as 0.1 eV. The transitions between bands are smeared by 0.1 eV, and their lifetimes, which would smooth peaks and dips, are left out.", "A reflectance is a flat surface's at normal incidence, and the colour is that of its mirror reflection in daylight. They and ε are means over polarisations. The film is free-standing and has that mean ε, and the sunlight is AM1.5G. The sphere is far smaller than the wavelength, and a value for a range is a mean over photon energy.", "r²SCAN puts the filled d bands of Cu and Au too high, so any transitions from them begin too low, in a true metal by some tenths of an eV.", "The lowest plasmon is taken as the first energy at which ε₁ rises through zero with an ε₂ under 2, or under 5 if that zero is sharp. The strongest peak of energy loss can lie far higher. Over 8 eV ε₁ often grazes zero, so the plasmon can be many eV wide, and another zero could have counted. Its energy hasn't been tested against measurement."], "structure": {"cell": {"a": 2.88, "c": 7.745}, "sites": [["Ta", "1a", 0, 0, 0], ["Cu", "1b", 0.5, 0.5, 0.2325], ["Au", "1a", 0, 0, 0.456], ["Au", "1b", 0.5, 0.5, 0.7365]], "relaxed_in": "r²SCAN", "starting_structure": "a calculated one from the Alexandria database"}, "values": {"unscreened_plasma_energy_of_free_electrons_eV": 5.92, "least_unscreened_plasma_energy_over_polarisations_eV": 4.48, "polarisation_of_plasmon_and_onset": "across c", "lowest_plasmon_eV": 12.02, "interband_onset_eV": null, "reflectance_percent": {"450 nm": 48, "550 nm": 54, "633 nm": 62, "650 nm": 62}, "permittivity_at_633_nm": {"ε1": -8.2, "ε2": 17}, "interband_ε2": {"0.5 eV": 77, "0.75 eV": 58, "1 eV": 38, "1.25 eV": 30, "1.5 eV": 21, "2 eV": 16, "3 eV": 12, "5 eV": 7.3}, "plasmonic_quality_−ε1/ε2_at_633_nm": 0.49, "colour_CIELAB": {"L*": 79, "a*": 5, "b*": 8, "C*": 9}, "sunlight_absorbed_by_an_opaque_piece_percent": 35, "daylight_through_a_10_nm_film_percent": 31, "width_of_hyperbolic_range_eV": 0.0, "absorption_of_a_small_sphere_in_water_um2_per_um3": {"400 to 700 nm": 19, "700 to 1350 nm": 4.4}, "mean_interband_ε2_from_800_to_2500_nm": 43}, "ground_state": {"method": "r²SCAN", "program": "dft", "energy_above_hull_meV_per_atom": 88, "magnetic_order": "none"}, "notes_on_the_results": {"notes": ["The free electrons' plasma energy is 5.92 eV (6.5 across c and 4.5 along c). The plasmon is given for light polarised across c, where the crystal conducts best. That polarisation's ε₁ first rises through zero at 3.21 eV, but with an ε₂ of 11 that is too damped to count as a plasmon. The lowest zero that is sharp, or has little loss, is the plasmon at 12.02 eV.", "Up to 8 eV, the mean ε₂ of the transitions between bands has a local peak of 82 at 0.4 eV. For light polarised across c, the ε₂ of the transitions between bands is already over 1 at 0.3 eV, the lowest energy that is looked at, so no onset is given. A clear window, in which it stays under 1 just above the plasmon, is looked for only where the plasmon lies under 5 eV.", "At 633 nm, depending on the polarisation, it reflects 64% across c and 58% along c, a contrast of 6 points.", "The absorption of a small sphere of it in water has no strong, clear peak between 0.5 and 5 eV, but rises to 70 μm² per μm³ by 5 eV. The sphere's plasmon needs ε₁ near −3.5 and a small ε₂.", "From 2.52 eV to 3.21 eV, ε₁ is negative for one polarisation and positive for another, and that is the widest of several such stretches. But to count as hyperbolic it has to be larger in size than ε₂ in both, and no such range is 0.05 eV wide. Within that stretch it comes nearest at 2.87 eV, where ε is −3.3 + 14i across c and 3.2 + 13i along c."]}, "run_times": {"this_property": ["r²SCAN single point with independent-particle optics (4 atoms, 968 k-points, 484-point k-mesh for the optics, 62 bands, k·p interpolation between the k-points): 27 s on 4 vCPUs (Intel Xeon)."]}}